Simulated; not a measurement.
{"property": "hyperfine couplings of a paramagnetic defect, as ESR and ENDOR would see them", "host": "wurtzite AlN", "formula": "AlN", "defect": "B on a site of Al next to Li on a site of Al", "symbol": "B_Al–Li_Al", "charge": -1, "spin_S": "1/2", "method": "Every coupling is calculated by DFT, and not measured, in the plane-wave PAW program VASP 6.6.1 (a patched build), with the tensors as in Szász, Hornos, Marsman and Gali (Phys. Rev. B 88, 075202). Each is under its method's name: the screened hybrid HSE06; DD-PBE0, an unscreened hybrid with a share of 1/ε∞ = 0.236 of exact exchange (with ε∞ from r²SCAN in our DFT code); the meta-GGA r²SCAN; or the GGA PBEsol. With less exact exchange a trapped carrier tends to spread further. The cell has 160 sites, on r²SCAN's lattice from our DFT code, with the Γ point alone, a cutoff of 435 eV and the PAW files Al_GW, B, Li_sv_GW and N. The starting structure and the spin came from an earlier search over sites, shapes and spins, in r²SCAN and HSE06 in our DFT code. HSE06 relaxed it at that spin, aiming at forces under 0.05 eV/Å. Each method was then made self-consistent at that one structure and spin, from HSE06's orbitals. To show the one k-point's error, which is probably smaller in the hybrids, PBEsol was also run on a 2×2×2 Monkhorst–Pack mesh. The contact term includes VASP's perturbative term for the core's polarisation at B and N, which VASP finds with a GGA's potential in every method. It leaves out the frozen core's polarisation at Al. The calculation is scalar-relativistic, with no spin–orbit coupling, and so has no g shift and no orbital term. It has no vibrations either. Nuclear spins, moments and abundances are from EasySpin's table, after Stone (IAEA INDC(NDS)-0658 and 0650).", "lab_check": "For nuclei other than transition-metal guests' own, the method passed its check against 73 measured couplings of 45 centres: HSE06's median error in a coupling's size was 7%, with 65 within 30%. DD-PBE0's was 7%, r²SCAN's 10% and PBEsol's 19%. HSE06's median error in 16 measured quadrupole couplings' sizes was 8%, and 58 of 71 centres had the point group of their source's model. Signs weren't checked, and many of the measured values were read from abstracts or from others' tables. Another 8 measured centres have no finished calculation.", "known_error": "In tests in HSE06 on a few centres, the largest coupling of the atom with the most spin changed by up to 7% in a cell twice as large (5 centres, in SiC, AlN, Si₃N₄ and HfO₂), by up to 3% with a higher cutoff and finer grids (9 centres), and by under 1% when relaxed further (10). In the first two of those tests, weaker couplings changed by up to 11% and 6%. All of those were at the Γ point. For five more centres in smaller cells of InGaZnO₄, In₂O₃ and ZnO, three of them at a mean-value point, the higher cutoff and finer grids changed none by over 4%. In narrower gaps the spin reaches further, and the errors are larger: for Se⁺ in Si, in PBEsol, 512 sites on a mesh changed the nearest Si's coupling by about 20%, and a weaker one by over a factor of two. Each PAW file was tested on a few small radicals or free ions, against all-electron X2C in PySCF in the same functional, with the coupling's operator by our own code. Each isotope below has VASP's error in a for the worst test with s-like spin, and for the worst with pure p or d spin, whose a comes from polarisation alone, where there was such a test. Those errors are percentages of the all-electron HSE06 value, and a positive one lies on the side away from zero. With p or d spin, much of r²SCAN's and PBEsol's difference from HSE06 in a is this error in the core's treatment, so b and the atoms' spins compare the functionals more fairly. The field gradients weren't tested in that way. Quadrupole couplings of B, Zn, Ga, Ge and In may be somewhat off. Searching 61 defects again, with three times the random moves, found a lower state at 7 of their 183 stable charges (4%).", "definitions": "Couplings are for H = S·A·I, with the state's whole spin S, and include the sign of the isotope's magnetic moment. The isotropic part a is the contact term. The axial part b is half of the dipolar principal value of largest size, so an axial tensor has a + 2b along its axis and a − b across it. At g = 2, 28.0 MHz splits a line by 1 mT. Vzz is the electric field gradient's principal value of largest size, and η is |Vxx − Vyy|/|Vzz|. In the methods other than HSE06, b and Vzz are from the principal values whose axes lie nearest to HSE06's. An atom's spin is the net spin, in electrons, of all the space that is nearer to it than to any other atom, so a vacancy's is shared among its neighbours. The parts by angular momentum are those within its PAW sphere, which misses much of a diffuse orbital and can take in some of a neighbour's. Places are in Å from the defect's middle. They and the axes are in the Cartesian frame of the primitive cell below. A small v is a vacancy.", "notes": ["The quadrupole coupling of Al may be somewhat too small, through its PAW file.", "The quadrupole coupling of Li may be somewhat too large. "], "structure_in_HSE06": {"in_words": "One B lies on a 4-fold site of Al, with 4 N at 1.60 to 1.67 Å. One Li lies on a 4-fold site of Al, with 4 N at 1.94 to 2.47 Å. Those two atoms are 3.34 Å apart.", "atoms_as_element_x_y_z_spin": ["B 1.67 -0.04 -0.01 -0.01", "Li -1.67 0.04 0.01 0.02", "N 0.51 -0.95 -0.63 0.78", "N 1.62 -0.06 1.63 0.00", "N 1.62 1.52 -0.57 0.00", "N 3.01 -0.85 -0.58 0.09", "N -1.51 1.84 -0.68 0.01", "N -3.17 -1.02 -0.67 0.01", "N -1.50 -0.07 1.97 0.02"]}, "spin_on_all_atoms_by_element": {"HSE06": {"Al": 0.01, "B": -0.01, "Li": 0.02, "N": 0.98}, "DD-PBE0": {"Al": 0.01, "B": -0.01, "Li": 0.02, "N": 0.98}, "r²SCAN": {"Al": 0.01, "B": -0.02, "Li": 0.02, "N": 0.99}, "PBEsol": {"Al": 0.02, "B": -0.01, "Li": 0.02, "N": 0.96}, "PBEsol on the mesh": {"Al": 0.03, "B": -0.01, "Li": 0.02, "N": 0.96}}, "isotopes": {"¹¹B": {"I": "3/2", "γ/2π_MHz/T": 13.663, "Q_barn": 0.04059, "natural_abundance_percent": 80.1, "tests_on_radicals": {"with s-like spin": {"all_electron_a_in_HSE06_MHz": 375, "VASP's_error_percent": {"HSE06": 1, "r²SCAN": 2, "PBEsol": 4}}, "with pure p spin": {"all_electron_a_in_HSE06_MHz": -22.0, "VASP's_error_percent": {"HSE06": 99, "r²SCAN": -81, "PBEsol": 5}}, "VASP's_error_in_b_in_HSE06_percent": 2}}, "⁷Li": {"I": "3/2", "γ/2π_MHz/T": 16.548, "Q_barn": -0.04, "natural_abundance_percent": 92.41, "tests_on_radicals": {"with s-like spin": {"all_electron_a_in_HSE06_MHz": 385, "VASP's_error_percent": {"HSE06": -5, "r²SCAN": -7, "PBEsol": -4}}}}, "¹⁴N": {"I": "1", "γ/2π_MHz/T": 3.078, "Q_barn": 0.02044, "natural_abundance_percent": 99.632, "tests_on_radicals": {"with s-like spin": {"all_electron_a_in_HSE06_MHz": 127, "VASP's_error_percent": {"HSE06": 2, "r²SCAN": 13, "PBEsol": 5}}, "with pure p spin": {"all_electron_a_in_HSE06_MHz": 26.2, "VASP's_error_percent": {"HSE06": 6, "r²SCAN": 67, "PBEsol": 22}}, "VASP's_error_in_b_in_HSE06_percent": 3}}, "²⁷Al": {"I": "5/2", "γ/2π_MHz/T": 11.103, "Q_barn": 0.1466, "natural_abundance_percent": 100.0, "tests_on_radicals": {"with s-like spin": {"all_electron_a_in_HSE06_MHz": 640, "VASP's_error_percent": {"HSE06": -1, "r²SCAN": -5, "PBEsol": 0}}, "with pure p spin": {"all_electron_a_in_HSE06_MHz": -118, "VASP's_error_percent": {"HSE06": 4, "r²SCAN": 11, "PBEsol": -4}}, "VASP's_error_in_b_in_HSE06_percent": 0}}}, "about_the_shells": "No symmetry was imposed on the runs. The approximate point group has those of the crystal's operations that keep the nearby atoms within 0.07 Å (0.2 Å in a flexible network, if its bonds match), and the main spins and their couplings within 15%, in HSE06 or on a mesh if one was run. Spins and tensors are averaged over it, since the supercell and its k-point often have less symmetry than the defect. Where they split like nuclei by more than that, the group found is too low. A shell is the nuclei of one element that lie about as far from the defect's middle and whose principal values match within about 5% of the largest, by symmetry or by chance. Its values are their mean, and its place, neighbours and axis are those of one of them. Only the defect's own atoms, those with the most spin and the most strongly coupled are given, and none that lies nearly as close to the defect's image in the next cell. The values are for one frozen structure, whose spin can be gathered on fewer atoms than ESR finds. A real centre that hops or tunnels between like distortions shows their average, and one on another of the host's sites may differ.", "approximate_point_group": "C1", "shells": [{"nucleus": "¹¹B", "count": 1, "role": "the defect's own", "place_Å": "1.67 -0.04 -0.01", "from_the_nearest_atom_with_the_most_spin_Å": 1.6, "neighbours": "4 N at 1.60 to 1.67 Å", "spin_on_each_atom": {"HSE06": -0.013, "DD-PBE0": -0.013, "r²SCAN": -0.016, "PBEsol": -0.006, "PBEsol on the mesh": -0.006}, "spin_in_its_sphere_in_HSE06": {"s": -0.005, "p": -0.015}, "isotropic_a_MHz": {"HSE06": -22.8, "DD-PBE0": -22.5, "r²SCAN": -25.6, "PBEsol": -16.5, "PBEsol on the mesh": -16.3}, "core's_part_of_a_in_HSE06_MHz": 2.06, "axial_b_MHz": {"HSE06": 2.53, "DD-PBE0": 2.52, "r²SCAN": 2.25, "PBEsol": 1.91, "PBEsol on the mesh": 1.91}, "principal_values_in_HSE06_MHz": [-25.9, -24.7, -17.7], "axis_of_b_in_HSE06": "0.71 0.58 0.40", "quadrupole_coupling_eQVzz/h_MHz": {"HSE06": 0.33, "DD-PBE0": 0.33, "r²SCAN": 0.35, "PBEsol": 0.36, "PBEsol on the mesh": 0.35}, "η_in_HSE06": 0.41}, {"nucleus": "⁷Li", "count": 1, "role": "the defect's own", "place_Å": "-1.67 0.04 0.01", "from_the_nearest_atom_with_the_most_spin_Å": 2.47, "neighbours": "3 N at 1.94 to 1.97 Å", "spin_on_each_atom": {"HSE06": 0.021, "DD-PBE0": 0.021, "r²SCAN": 0.019, "PBEsol": 0.021, "PBEsol on the mesh": 0.022}, "spin_in_its_sphere_in_HSE06": {"p": 0.001}, "isotropic_a_MHz": {"HSE06": -5.0, "DD-PBE0": -5.04, "PBEsol": -3.44, "PBEsol on the mesh": -3.77}, "axial_b_MHz": {"HSE06": 2.46, "DD-PBE0": 2.45, "r²SCAN": 2.28, "PBEsol": 1.93, "PBEsol on the mesh": 1.89}, "principal_values_in_HSE06_MHz": [-7.52, -7.4, -0.09], "axis_of_b_in_HSE06": "0.88 -0.39 -0.27", "quadrupole_coupling_eQVzz/h_MHz": {"HSE06": -0.38, "DD-PBE0": -0.38, "r²SCAN": -0.39, "PBEsol": -0.34, "PBEsol on the mesh": -0.34}, "η_in_HSE06": 0.17}, {"nucleus": "¹⁴N", "count": 1, "role": "the one with the most spin in HSE06", "place_Å": "0.51 -0.95 -0.63", "neighbours": "1 B at 1.60 Å and 2 Al at 1.95 to 1.96 Å", "spin_on_each_atom": {"HSE06": 0.782, "DD-PBE0": 0.779, "r²SCAN": 0.747, "PBEsol": 0.635, "PBEsol on the mesh": 0.636}, "spin_in_its_sphere_in_HSE06": {"s": 0.02, "p": 0.514}, "isotropic_a_MHz": {"HSE06": 27.4, "DD-PBE0": 26.8, "r²SCAN": 49.7, "PBEsol": 18.1, "PBEsol on the mesh": 18.0}, "core's_part_of_a_in_HSE06_MHz": -36.7, "axial_b_MHz": {"HSE06": 36.9, "DD-PBE0": 36.8, "r²SCAN": 35.8, "PBEsol": 29.9, "PBEsol on the mesh": 29.8}, "principal_values_in_HSE06_MHz": [101, -9.63, -9.32], "axis_of_b_in_HSE06": "0.80 -0.49 -0.35", "quadrupole_coupling_eQVzz/h_MHz": {"HSE06": 4.82, "DD-PBE0": 4.81, "r²SCAN": 4.55, "PBEsol": 3.73, "PBEsol on the mesh": 3.74}, "η_in_HSE06": 0.45}, {"nucleus": "²⁷Al", "count": 1, "place_Å": "0.09 -2.75 -0.02", "from_the_nearest_atom_with_the_most_spin_Å": 1.95, "neighbours": "4 N at 1.87 to 1.95 Å", "spin_on_each_atom": {"HSE06": -0.001, "DD-PBE0": -0.001, "r²SCAN": -0.003, "PBEsol": 0.0, "PBEsol on the mesh": 0.001}, "spin_in_its_sphere_in_HSE06": {"s": -0.003, "p": -0.005, "d": 0.003}, "isotropic_a_MHz": {"HSE06": -26.1, "DD-PBE0": -26.0, "r²SCAN": -26.4, "PBEsol": -21.1, "PBEsol on the mesh": -21.0}, "axial_b_MHz": {"HSE06": 0.82, "DD-PBE0": 0.82, "r²SCAN": 0.6, "PBEsol": 0.63, "PBEsol on the mesh": 0.65}, "principal_values_in_HSE06_MHz": [-27.2, -26.6, -24.5], "axis_of_b_in_HSE06": "0.52 0.75 -0.39", "quadrupole_coupling_eQVzz/h_MHz": {"HSE06": 5.52, "DD-PBE0": 5.52, "r²SCAN": 5.11, "PBEsol": 4.87, "PBEsol on the mesh": 4.91}, "η_in_HSE06": 0.27}, {"nucleus": "²⁷Al", "count": 1, "place_Å": "0.09 -0.92 -2.55", "from_the_nearest_atom_with_the_most_spin_Å": 1.96, "neighbours": "4 N at 1.86 to 1.96 Å", "spin_on_each_atom": {"HSE06": 0.001, "DD-PBE0": 0.001, "r²SCAN": -0.001, "PBEsol": 0.002, "PBEsol on the mesh": 0.003}, "spin_in_its_sphere_in_HSE06": {"s": -0.003, "p": -0.005, "d": 0.003}, "isotropic_a_MHz": {"HSE06": -23.8, "DD-PBE0": -23.6, "r²SCAN": -24.2, "PBEsol": -19.0, "PBEsol on the mesh": -19.0}, "axial_b_MHz": {"HSE06": 1.01, "DD-PBE0": 1.01, "r²SCAN": 0.84, "PBEsol": 0.8, "PBEsol on the mesh": 0.84}, "principal_values_in_HSE06_MHz": [-25.2, -24.4, -21.7], "axis_of_b_in_HSE06": "0.56 -0.27 0.78", "quadrupole_coupling_eQVzz/h_MHz": {"HSE06": 6.95, "DD-PBE0": 6.94, "r²SCAN": 6.48, "PBEsol": 6.08, "PBEsol on the mesh": 6.08}, "η_in_HSE06": 0.61}, {"nucleus": "¹⁴N", "count": 1, "place_Å": "3.01 -0.85 -0.58", "from_the_nearest_atom_with_the_most_spin_Å": 2.5, "neighbours": "1 B at 1.67 Å and 3 Al at 1.93 to 1.94 Å", "spin_on_each_atom": {"HSE06": 0.087, "DD-PBE0": 0.088, "r²SCAN": 0.094, "PBEsol": 0.104, "PBEsol on the mesh": 0.099}, "spin_in_its_sphere_in_HSE06": {"s": 0.006, "p": 0.064}, "isotropic_a_MHz": {"HSE06": 15.0, "DD-PBE0": 14.8, "r²SCAN": 16.8, "PBEsol": 12.3, "PBEsol on the mesh": 12.5}, "core's_part_of_a_in_HSE06_MHz": -4.47, "axial_b_MHz": {"HSE06": 4.78, "DD-PBE0": 4.81, "r²SCAN": 5.16, "PBEsol": 5.44, "PBEsol on the mesh": 5.14}, "principal_values_in_HSE06_MHz": [24.5, 10.2, 10.2], "axis_of_b_in_HSE06": "0.99 0.10 0.06", "quadrupole_coupling_eQVzz/h_MHz": {"HSE06": 1.54, "DD-PBE0": 1.55, "r²SCAN": 1.58, "PBEsol": 1.54, "PBEsol on the mesh": 1.51}, "η_in_HSE06": 0.23}, {"nucleus": "²⁷Al", "count": 1, "place_Å": "4.67 -0.03 -0.04", "from_the_nearest_atom_with_the_most_spin_Å": 4.31, "neighbours": "4 N at 1.88 to 1.93 Å", "spin_on_each_atom": {"HSE06": 0.01, "DD-PBE0": 0.01, "r²SCAN": 0.011, "PBEsol": 0.011, "PBEsol on the mesh": 0.012}, "spin_in_its_sphere_in_HSE06": {"s": 0.001, "p": 0.005, "d": 0.002}, "isotropic_a_MHz": {"PBEsol": 6.61, "PBEsol on the mesh": 11.7}, "axial_b_MHz": {"HSE06": 2.71, "DD-PBE0": 2.75, "r²SCAN": 2.92, "PBEsol": 3.29, "PBEsol on the mesh": 3.14}, "principal_values_in_HSE06_MHz": [14.4, 6.26, 6.17], "axis_of_b_in_HSE06": "0.86 0.42 0.30", "quadrupole_coupling_eQVzz/h_MHz": {"HSE06": 2.89, "DD-PBE0": 2.89, "r²SCAN": 2.8, "PBEsol": 2.82, "PBEsol on the mesh": 2.81}, "η_in_HSE06": 0.57}, {"nucleus": "¹⁴N", "count": 1, "place_Å": "1.61 -3.66 -0.64", "from_the_nearest_atom_with_the_most_spin_Å": 2.93, "neighbours": "4 Al at 1.88 to 1.90 Å", "spin_on_each_atom": {"HSE06": 0.023, "DD-PBE0": 0.023, "r²SCAN": 0.025, "PBEsol": 0.028, "PBEsol on the mesh": 0.028}, "spin_in_its_sphere_in_HSE06": {"s": 0.001, "p": 0.017}, "isotropic_a_MHz": {"HSE06": 1.9, "DD-PBE0": 1.87, "r²SCAN": 2.37, "PBEsol": 1.24, "PBEsol on the mesh": 1.36}, "core's_part_of_a_in_HSE06_MHz": -1.24, "axial_b_MHz": {"HSE06": 1.43, "DD-PBE0": 1.43, "r²SCAN": 1.55, "PBEsol": 1.59, "PBEsol on the mesh": 1.59}, "principal_values_in_HSE06_MHz": [4.76, 0.48, 0.47], "axis_of_b_in_HSE06": "-0.46 0.89 -0.02", "quadrupole_coupling_eQVzz/h_MHz": {"HSE06": -0.11, "DD-PBE0": -0.1, "r²SCAN": -0.1, "PBEsol": -0.09, "PBEsol on the mesh": -0.06}, "η_in_HSE06": 0.79}], "agreement_between_methods": {"about": "Each is against HSE06. The overlap is 1 − Σ|s − s′|/Σ(|s| + |s′|) over all atoms, and is 1 where their spins are the same. The counts and the mean are over the shells above that have a principal value of 5 MHz or more in HSE06, and the mean is of the changes' sizes, in the principal value whose axis lies nearest to that of HSE06's largest. DD-PBE0 has nearly HSE06's share of exact exchange in this host, so their agreement is little test.", "DD-PBE0": {"overlap_of_the_atoms'_spins": 1.0, "shells_with_the_same_sign_of_a": "7 of 7", "same_strongest_shell": true, "mean_change_in_the_largest_principal_value_percent": 1}, "r²SCAN": {"overlap_of_the_atoms'_spins": 0.96, "shells_with_the_same_sign_of_a": "6 of 6", "same_strongest_shell": true, "mean_change_in_the_largest_principal_value_percent": 8}, "PBEsol": {"overlap_of_the_atoms'_spins": 0.86, "shells_with_the_same_sign_of_a": "7 of 7", "same_strongest_shell": true, "mean_change_in_the_largest_principal_value_percent": 18}}, "host_crystal": {"space_group": "P6_3mc", "primitive_cell_Å": ["3.1071 0.0000 0.0000", "-1.5536 2.6908 0.0000", "0.0000 0.0000 4.9789"], "supercell_matrix": [[-4, 0, 0], [1, -2, 2], [2, 5, 0]], "nearest_image_Å": 12.4}, "run_times": ["a rough start in PBEsol or PBEsol+U, an HSE06 relaxation, and the couplings in HSE06 and then in the three other methods, and in PBEsol on a mesh, in VASP (160 atoms): 3,090 s on 16 vCPUs (AMD EPYC)."]}